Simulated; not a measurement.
{"formula": "W3MoSe8", "space_group": "P-6m2", "property": "quasiparticle band gap", "method": {"name": "G₀W₀ from r²SCAN, without phonons or spin–orbit coupling, but for the values that name the coupling", "program": "dft", "known_error": "In our tests on nine chalcogenides, nitrides and silicides of early transition metals, G₀W₀ from r²SCAN missed the measured gap by 0.15 eV on average, and was usually too wide."}, "notes": ["For the gap with spin–orbit coupling, each band edge is moved as the coupling moves it in r²SCAN.", "The DFT code gives the quasiparticle levels, and our own scripts extrapolate them in plane waves and k-points and interpolate them onto a denser mesh of k-points.", "Coordinates of k are in the reciprocal axes of the conventional cell."], "structure": {"cell": {"a": 3.301, "c": 26.271}, "sites": [["W", "1a", 0, 0, 0], ["W", "2h", "1/3", "2/3", 0.2502], ["Mo", "1b", 0, 0, 0.5], ["Se", "2g", 0, 0, 0.1869], ["Se", "2g", 0, 0, 0.3136], ["Se", "2h", "1/3", "2/3", 0.0634], ["Se", "2h", "1/3", "2/3", 0.4369]], "relaxed_in": "r²SCAN+rVV10", "starting_structure": "an ordered model of a disordered alloy, made by putting other elements into a structure from the Materials Project or the Crystallography Open Database and relaxing it with the learned potential PET-OMat"}, "values": {"band_gap_eV": 1.4, "gap_type": "indirect", "valence_top_at": "Γ", "conduction_bottom_at": "near k = (0.18, 0.18, 0)", "least_direct_gap_eV": 1.7, "least_direct_gap_at": "K", "numerical_error_eV": 0.07, "quasiparticle_weight_at_valence_top": 0.76, "quasiparticle_weight_at_conduction_bottom": 0.76, "gap_between_the_same_states_in_r²SCAN_eV": 1.07, "gap_between_the_same_states_with_bare_exchange_eV": 5.5, "band_gap_with_spin_orbit_eV": 1.33, "least_direct_gap_with_spin_orbit_eV": 1.5}, "ground_state": {"method": "r²SCAN+rVV10", "program": "dft", "energy_above_hull_meV_per_atom": 1, "band_gap_eV": 1.04, "band_gap_with_spin_orbit_eV": 0.97, "magnetic_order": "none"}, "repeats": [{"of": "G₀W₀", "report": ["It gave no result. It stopped with an error."]}, {"of": "G₀W₀ with spin–orbit coupling", "report": ["It gave no result. It stopped with an error."]}], "notes_on_the_results": {"notes": ["G₀W₀ starts from r²SCAN without rVV10, whose gap on this structure is 1.07 eV.", "On 64 k-points, with the screening and the empty bands cut off at 100 eV, G₀W₀'s gap is an unconverged 1.32 eV. Extrapolating the mesh, from 27 and 64 points, changes that by +0.01 eV. Extrapolating the basis, by runs with harder PAW files and cutoffs of up to 260 eV on a coarser mesh, and by a remainder that is fitted to higher cutoffs in small cells, changes it by +0.08 eV. An edge lies between the mesh's points, where the correction is interpolated. The numerical error is about ±0.07 eV, mostly from the basis."]}, "run_times": {"this_property": ["G₀W₀@r²SCAN quasiparticle energies with their ground state, 3 runs (12 atoms): from 23 s (9 k-points, 655 bands, 100 eV screening cutoff) to 70 s (27 k-points, 655 bands, 100 eV screening cutoff) on 4 vCPUs (AMD EPYC), summing to 2.3 min.", "G₀W₀@r²SCAN quasiparticle energies with their ground state, 3 runs (12 atoms): from 39 s (9 k-points, 1,306 bands, 165 eV screening cutoff) to 2.8 min (9 k-points, 2,473 bands, 260 eV screening cutoff) on 16 vCPUs (AMD EPYC), summing to 4.4 min.", "r²SCAN+rVV10 single point with band energies, 2 runs (12 atoms, 49 k-points): 6 s (bands at 2 k-points) and 11 s (bands at 13 k-points) on 4 vCPUs (AMD EPYC).", "r²SCAN single point, 2 runs (12 atoms): 10 s (49 k-points) and 24 s (242 k-points) on 4 vCPUs (AMD EPYC).", "r²SCAN single point with band energies, 3 runs (12 atoms, 49 k-points): from 7 s (bands at 3 k-points) to 25 s (bands at 47 k-points) on 4 vCPUs (AMD EPYC), summing to 44 s.", "r²SCAN+SOC single point with band energies (12 atoms, 49 k-points, with a search for the band edges over many further k-points): 20 s on 16 vCPUs (AMD EPYC).", "Together these used 92 vCPU-minutes."]}}